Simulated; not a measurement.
{"formula": "TbPdIn", "space_group": "P-62m", "property": "plasma frequency and Fermi velocity", "method": {"name": "r²SCAN", "program": "Our DFT code and BoltzTraP2 26.3.1", "known_error": "In our tests on 28 metals, its plasma frequencies missed the measured ones by 13% in the median and were mostly too high, most of all in the magnets Fe and FeSn, at 1.7 and 2.6 times the measured."}, "notes": ["BoltzTraP2 interpolated the bands from 1525 irreducible k-points. The sums over the Fermi surface are at 300 K, without spin–orbit coupling. The plasma frequency is Drude's, unscreened. All electrons are taken to have one mean free path λ, which isn't calculated. Correlations that make electrons heavier are left out.", "The remaining notes are on the crystal's structure and ground state.", "Tb is calculated as trivalent, with its 4f electrons held in the core, so their moment and levels are left out. Its PAW file is pslibrary's, regenerated with an added f projector that was set by agreement with VASP."], "caution": "The crystal's structure or ground state is in some doubt; see the notes after the results.", "values": {"plasma_frequency_eV": 3.73, "rms_fermi_velocity_1e5_m_per_s": 3.54, "resistivity_times_mean_free_path_1e-16_ohm_m2": 16.1, "lowest_plasma_frequency_eV": 2.93, "highest_plasma_frequency_eV": 4.97, "resistivity_times_mean_free_path_along_best_axis_1e-16_ohm_m2": 9.66, "resistivity_times_mean_free_path_along_worst_axis_1e-16_ohm_m2": 24.1}, "structure": {"cell": {"a": 7.697, "c": 3.818}, "sites": [["Tb", "3f", 0.4085, 0, 0], ["Pd", "1a", 0, 0, 0], ["Pd", "2d", "1/3", "2/3", 0.5], ["In", "3g", 0.7412, 0, 0.5]], "relaxed_in": "r²SCAN", "starting_structure": "a calculated one from the Materials Project"}, "ground_state": {"method": "r²SCAN", "program": "our DFT code", "energy_above_hull_meV_per_atom": 0, "magnetic_order_without_4f_moments": "none"}, "notes_on_the_results": {"notes": ["The plasma frequency is 2.93 eV in the ab plane and 4.97 along c, with a root mean square of 3.73. On their own k-mesh, these sums have 0.93 states per eV and atom at the Fermi level.", "The resistivity times λ is 24.1 × 10⁻¹⁶ Ω m² in the ab plane and 9.66 along c, with a harmonic mean of 16.1.", "The remaining notes are on the crystal's structure and ground state.", "Learned potentials relaxed some other structures of this formula and put them higher, and DFT didn't calculate them, so one may still be lower."]}, "run_times": {"this_property": ["Our DFT code, r²SCAN single point with band energies, 2 runs (9 atoms, 250 k-points): 20 s (bands at 49 k-points) and 30 s (bands at 108 k-points) on 4 vCPUs (AMD EPYC).", "Our DFT code, r²SCAN single point with band energies, 7 runs (9 atoms, 250 k-points): from 18 s (bands at 320 k-points) to 73 s (bands at 1,525 k-points) on 16 vCPUs (AMD EPYC), summing to 3.5 min.", "BoltzTraP2, band interpolation and Boltzmann transport, 5 runs (9 atoms, 6 bands): from 8 s (49 irreducible k-points) to 35 s (1,525 irreducible k-points) on 4 vCPUs (AMD EPYC), summing to 71 s.", "Together these used 64 vCPU-minutes."]}}